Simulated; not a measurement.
{"formula": "HfTa(PO4)3", "space_group": "R3c", "property": "infrared spectrum", "method": {"name": "r²SCAN, from the harmonic vibrations at Γ and the Born charges", "program": "dft", "known_error": "In our tests of r²SCAN on 200 measured infrared and Raman lines of 41 crystals, half of the frequencies were within 1.6% and nine in ten within 7%, soft ones worst, but no intensity was compared with a measurement."}, "notes": ["By symmetry, the optical modes are 16A1 + 33E, seen in both Raman and infrared spectra; and 17A2, seen in neither.", "Only a few kinds of bond are examined in naming a mode's motion, so it may also stretch others.", "The lines are at their harmonic, transverse frequencies. Stability away from Γ wasn't calculated. Intensities are areas, averaged over directions and for a mole of the formula as it's written. A relative one has the largest as 100, and is null where symmetry forbids the line. Brackets give the direction of the field that is absorbed. Only the main shares of the kinetic energy are given.", "The values leave out spin–orbit coupling.", "The remaining notes are on the crystal's structure and ground state.", "In a wide-gap oxide of Ti, V, Nb, Ta, Mo or W, the gap in r²SCAN is typically 0 to 15% below the measured edge of absorption, by our tests."], "structure": {"cell": {"a": 8.774, "c": 22.51}, "sites": [["Hf", "6a", 0, 0, -0.0016], ["Ta", "6a", 0, 0, 0.215], ["P", "18b", 0.0564, 0.3805, 0.2745], ["O", "18b", 0.0225, 0.1966, 0.5534], ["O", "18b", 0.0445, 0.1999, 0.2649], ["O", "18b", 0.1447, 0.4601, 0.618], ["O", "18b", 0.1742, 0.4663, 0.3296]], "relaxed_in": "r²SCAN", "starting_structure": "a calculated one from the Materials Project"}, "values": {"infrared_active_lines": 49, "strongest_line_cm-1": 929, "its_intensity_km_per_mol": 5809, "total_intensity_km_per_mol": 23024, "highest_polar_longitudinal_frequency_cm-1": 1273, "lines": [{"frequency_cm-1": 46, "symmetry": "E (⊥ c)", "relative_intensity": 0, "raman_active": true, "kinetic_energy": "O 83%", "motion": "turns PO₄ groups"}, {"frequency_cm-1": 55, "symmetry": "A2", "relative_intensity": null, "raman_active": false, "kinetic_energy": "O 94%", "motion": "turns PO₄ groups"}, {"frequency_cm-1": 98, "symmetry": "A1 (∥ c)", "relative_intensity": 0, "raman_active": true, "kinetic_energy": "Hf 36%, Ta 32%, O 29%"}, {"frequency_cm-1": 107, "symmetry": "E (⊥ c)", "relative_intensity": 0, "raman_active": true, "kinetic_energy": "O 84%", "motion": "turns PO₄ groups"}, {"frequency_cm-1": 115, "symmetry": "E (⊥ c)", "relative_intensity": 0, "raman_active": true, "kinetic_energy": "Hf 31%, O 29%, Ta 29%"}, {"frequency_cm-1": 123, "symmetry": "E (⊥ c)", "relative_intensity": 0, "raman_active": true, "kinetic_energy": "O 66%, Hf 24%"}, {"frequency_cm-1": 123, "symmetry": "A2", "relative_intensity": null, "raman_active": false, "kinetic_energy": "Hf 40%, Ta 27%, O 19%"}, {"frequency_cm-1": 137, "symmetry": "A1 (∥ c)", "relative_intensity": 0, "raman_active": true, "kinetic_energy": "O 75%, P 16%"}, {"frequency_cm-1": 142, "symmetry": "E (⊥ c)", "relative_intensity": 0, "raman_active": true, "kinetic_energy": "Hf 36%, O 30%, Ta 18%"}, {"frequency_cm-1": 150, "symmetry": "E (⊥ c)", "relative_intensity": 0, "raman_active": true, "kinetic_energy": "O 53%, Ta 25%, P 22%", "motion": "shifts PO₄ groups"}, {"frequency_cm-1": 158, "symmetry": "A2", "relative_intensity": null, "raman_active": false, "kinetic_energy": "O 62%, Hf 20%"}, {"frequency_cm-1": 162, "symmetry": "A1 (∥ c)", "relative_intensity": 0, "raman_active": true, "kinetic_energy": "O 71%, P 21%", "motion": "shifts PO₄ groups"}, {"frequency_cm-1": 168, "symmetry": "A1 (∥ c)", "relative_intensity": 0, "raman_active": true, "kinetic_energy": "O 93%", "motion": "turns PO₄ groups"}, {"frequency_cm-1": 190, "symmetry": "E (⊥ c)", "relative_intensity": 0, "raman_active": true, "kinetic_energy": "O 71%"}, {"frequency_cm-1": 193, "symmetry": "A2", "relative_intensity": null, "raman_active": false, "kinetic_energy": "O 72%"}, {"frequency_cm-1": 207, "symmetry": "E (⊥ c)", "relative_intensity": 4, "raman_active": true, "kinetic_energy": "O 84%", "motion": "turns PO₄ groups"}, {"frequency_cm-1": 219, "symmetry": "A2", "relative_intensity": null, "raman_active": false, "kinetic_energy": "O 51%, Hf 29%, Ta 17%"}, {"frequency_cm-1": 225, "symmetry": "E (⊥ c)", "relative_intensity": 7, "raman_active": true, "kinetic_energy": "O 66%, Hf 24%"}, {"frequency_cm-1": 238, "symmetry": "A1 (∥ c)", "relative_intensity": 11, "raman_active": true, "kinetic_energy": "O 71%"}, {"frequency_cm-1": 241, "symmetry": "A2", "relative_intensity": null, "raman_active": false, "kinetic_energy": "O 72%, Ta 19%"}, {"frequency_cm-1": 241, "symmetry": "E (⊥ c)", "relative_intensity": 2, "raman_active": true, "kinetic_energy": "O 61%, Ta 23%"}, {"frequency_cm-1": 247, "symmetry": "E (⊥ c)", "relative_intensity": 3, "raman_active": true, "kinetic_energy": "O 82%", "motion": "turns PO₄ groups"}, {"frequency_cm-1": 291, "symmetry": "E (⊥ c)", "relative_intensity": 11, "raman_active": true, "kinetic_energy": "O 84%", "motion": "shifts PO₄ groups"}, {"frequency_cm-1": 296, "symmetry": "A1 (∥ c)", "relative_intensity": 0, "raman_active": true, "kinetic_energy": "O 82%"}, {"frequency_cm-1": 302, "symmetry": "E (⊥ c)", "relative_intensity": 28, "raman_active": true, "kinetic_energy": "O 83%"}, {"frequency_cm-1": 307, "symmetry": "A2", "relative_intensity": null, "raman_active": false, "kinetic_energy": "O 82%", "motion": "shifts PO₄ groups"}, {"frequency_cm-1": 315, "symmetry": "A1 (∥ c)", "relative_intensity": 15, "raman_active": true, "kinetic_energy": "O 92%"}, {"frequency_cm-1": 317, "symmetry": "E (⊥ c)", "relative_intensity": 0, "raman_active": true, "kinetic_energy": "O 90%"}, {"frequency_cm-1": 351, "symmetry": "E (⊥ c)", "relative_intensity": 2, "raman_active": true, "kinetic_energy": "O 85%", "motion": "shifts PO₄ groups"}, {"frequency_cm-1": 375, "symmetry": "A2", "relative_intensity": null, "raman_active": false, "kinetic_energy": "O 87%", "motion": "shifts PO₄ groups"}, {"frequency_cm-1": 376, "symmetry": "E (⊥ c)", "relative_intensity": 2, "raman_active": true, "kinetic_energy": "O 99%", "motion": "bends PO₄ groups"}, {"frequency_cm-1": 408, "symmetry": "E (⊥ c)", "relative_intensity": 0, "raman_active": true, "kinetic_energy": "O 98%", "motion": "bends PO₄ groups"}, {"frequency_cm-1": 412, "symmetry": "E (⊥ c)", "relative_intensity": 0, "raman_active": true, "kinetic_energy": "O 96%", "motion": "bends PO₄ groups"}, {"frequency_cm-1": 415, "symmetry": "A1 (∥ c)", "relative_intensity": 0, "raman_active": true, "kinetic_energy": "O 96%", "motion": "bends PO₄ groups"}, {"frequency_cm-1": 429, "symmetry": "A2", "relative_intensity": null, "raman_active": false, "kinetic_energy": "O 92%", "motion": "bends PO₄ groups"}, {"frequency_cm-1": 433, "symmetry": "E (⊥ c)", "relative_intensity": 0, "raman_active": true, "kinetic_energy": "O 98%", "motion": "bends PO₄ groups"}, {"frequency_cm-1": 437, "symmetry": "A1 (∥ c)", "relative_intensity": 0, "raman_active": true, "kinetic_energy": "O 98%", "motion": "bends PO₄ groups"}, {"frequency_cm-1": 444, "symmetry": "A2", "relative_intensity": null, "raman_active": false, "kinetic_energy": "O 95%", "motion": "bends PO₄ groups"}, {"frequency_cm-1": 552, "symmetry": "E (⊥ c)", "relative_intensity": 0, "raman_active": true, "kinetic_energy": "O 53%, P 45%", "motion": "bends PO₄ groups"}, {"frequency_cm-1": 554, "symmetry": "A1 (∥ c)", "relative_intensity": 0, "raman_active": true, "kinetic_energy": "O 52%, P 44%", "motion": "bends PO₄ groups"}, {"frequency_cm-1": 566, "symmetry": "E (⊥ c)", "relative_intensity": 0, "raman_active": true, "kinetic_energy": "O 50%, P 49%", "motion": "bends PO₄ groups"}, {"frequency_cm-1": 572, "symmetry": "A2", "relative_intensity": null, "raman_active": false, "kinetic_energy": "O 56%, P 44%", "motion": "bends PO₄ groups"}, {"frequency_cm-1": 574, "symmetry": "E (⊥ c)", "relative_intensity": 0, "raman_active": true, "kinetic_energy": "O 55%, P 43%", "motion": "bends PO₄ groups"}, {"frequency_cm-1": 590, "symmetry": "E (⊥ c)", "relative_intensity": 0, "raman_active": true, "kinetic_energy": "O 56%, P 39%", "motion": "bends PO₄ groups"}, {"frequency_cm-1": 593, "symmetry": "A1 (∥ c)", "relative_intensity": 0, "raman_active": true, "kinetic_energy": "O 57%, P 37%", "motion": "bends PO₄ groups"}, {"frequency_cm-1": 594, "symmetry": "A2", "relative_intensity": null, "raman_active": false, "kinetic_energy": "O 51%, P 49%", "motion": "bends PO₄ groups"}, {"frequency_cm-1": 632, "symmetry": "E (⊥ c)", "relative_intensity": 0, "raman_active": true, "kinetic_energy": "O 62%, P 37%", "motion": "bends PO₄ groups"}, {"frequency_cm-1": 633, "symmetry": "A1 (∥ c)", "relative_intensity": 5, "raman_active": true, "kinetic_energy": "O 58%, P 42%", "motion": "bends PO₄ groups"}, {"frequency_cm-1": 650, "symmetry": "E (⊥ c)", "relative_intensity": 0, "raman_active": true, "kinetic_energy": "O 66%, P 31%", "motion": "bends PO₄ groups"}, {"frequency_cm-1": 652, "symmetry": "A2", "relative_intensity": null, "raman_active": false, "kinetic_energy": "O 67%, P 29%", "motion": "bends PO₄ groups"}, {"frequency_cm-1": 929, "symmetry": "E (⊥ c)", "relative_intensity": 100, "raman_active": true, "kinetic_energy": "O 63%, P 36%", "motion": "stretches P–O antisymmetrically"}, {"frequency_cm-1": 939, "symmetry": "A1 (∥ c)", "relative_intensity": 52, "raman_active": true, "kinetic_energy": "O 65%, P 35%", "motion": "stretches P–O antisymmetrically"}, {"frequency_cm-1": 952, "symmetry": "E (⊥ c)", "relative_intensity": 0, "raman_active": true, "kinetic_energy": "O 72%, P 28%", "motion": "stretches P–O antisymmetrically"}, {"frequency_cm-1": 994, "symmetry": "E (⊥ c)", "relative_intensity": 25, "raman_active": true, "kinetic_energy": "O 74%, P 26%", "motion": "stretches P–O antisymmetrically"}, {"frequency_cm-1": 1007, "symmetry": "A2", "relative_intensity": null, "raman_active": false, "kinetic_energy": "O 71%, P 29%", "motion": "stretches P–O antisymmetrically"}, {"frequency_cm-1": 1022, "symmetry": "E (⊥ c)", "relative_intensity": 13, "raman_active": true, "kinetic_energy": "O 71%, P 29%", "motion": "stretches P–O antisymmetrically"}, {"frequency_cm-1": 1097, "symmetry": "E (⊥ c)", "relative_intensity": 3, "raman_active": true, "kinetic_energy": "O 82%, P 18%", "motion": "stretches P–O"}, {"frequency_cm-1": 1101, "symmetry": "E (⊥ c)", "relative_intensity": 56, "raman_active": true, "kinetic_energy": "O 74%, P 26%", "motion": "stretches P–O"}, {"frequency_cm-1": 1106, "symmetry": "A1 (∥ c)", "relative_intensity": 32, "raman_active": true, "kinetic_energy": "O 62%, P 38%", "motion": "stretches P–O antisymmetrically"}, {"frequency_cm-1": 1109, "symmetry": "A2", "relative_intensity": null, "raman_active": false, "kinetic_energy": "O 90%", "motion": "stretches P–O"}, {"frequency_cm-1": 1120, "symmetry": "E (⊥ c)", "relative_intensity": 5, "raman_active": true, "kinetic_energy": "O 73%, P 27%", "motion": "stretches P–O antisymmetrically"}, {"frequency_cm-1": 1123, "symmetry": "A1 (∥ c)", "relative_intensity": 2, "raman_active": true, "kinetic_energy": "O 97%", "motion": "stretches P–O"}, {"frequency_cm-1": 1129, "symmetry": "E (⊥ c)", "relative_intensity": 8, "raman_active": true, "kinetic_energy": "O 78%, P 22%", "motion": "stretches P–O"}, {"frequency_cm-1": 1210, "symmetry": "A2", "relative_intensity": null, "raman_active": false, "kinetic_energy": "O 71%, P 29%", "motion": "stretches P–O antisymmetrically"}, {"frequency_cm-1": 1239, "symmetry": "A1 (∥ c)", "relative_intensity": 6, "raman_active": true, "kinetic_energy": "O 72%, P 28%", "motion": "stretches P–O antisymmetrically"}, {"frequency_cm-1": 1297, "symmetry": "A2", "relative_intensity": null, "raman_active": false, "kinetic_energy": "O 66%, P 34%", "motion": "stretches P–O antisymmetrically"}]}, "ground_state": {"method": "r²SCAN", "program": "dft", "energy_above_hull_meV_per_atom": 0, "magnetic_order": "none"}, "notes_on_the_results": {"notes": ["The Born charges, as means over directions and each element's atoms, are 5.56 for Hf, 6.84 for Ta, 4.55 for P and −2.17 for O. A line's dipole needn't follow from the mean Born charges, since their principal values run from 3.40 to 5.63 for P and from −5.04 to −0.96 for O."]}, "run_times": {"this_property": ["r²SCAN DFPT Γ-point phonons, permittivity and Born charges with their ground state (34 atoms, 25 k-points, further k-points of its own for the field's response): 81 s on 16 vCPUs (AMD EPYC)."]}}